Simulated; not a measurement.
{"formula": "Ti9Zn2Al", "space_group": "P4/mmm", "property": "electric field gradients and quadrupole couplings", "method": {"name": "r²SCAN", "program": "dft", "known_error": "In our tests on 74 crystals, none a known magnet or with a U, 83 quadrupole couplings lay typically 10% from the measured ones, but small ones can be far off, and in four salts with nearly degenerate d orbitals Fe's Mössbauer splittings were mostly 1.6 to 3 times too large."}, "notes": ["The gradients are for atoms at rest. Vzz is the tensor's principal value of largest size. A coupling is the size of eQVzz/h, for the isotope's tabulated quadrupole moment Q (Stone, IAEA, INDC(NDS)-0833, 2021). A site's number counts its element's sites in the structure's order.", "The gradients are those of the magnetic state, whose order, uneven filling of the orbitals or slight distortion can give a site a gradient or an asymmetry that the structure's symmetry forbids. Where it makes a site's atoms differ, the largest is given. An NQR line leaves out the hyperfine field of that order, which would split it."], "caution": "Some of these results are doubtful; see the notes after them.", "structure": {"cell": {"a": 4.025, "c": 12.034}, "sites": [["Ti", "1a", 0, 0, 0], ["Ti", "2e", 0, 0.5, 0.5], ["Ti", "2g", 0, 0, 0.336], ["Ti", "4i", 0, 0.5, 0.1678], ["Zn", "2h", 0.5, 0.5, 0.3348], ["Al", "1c", 0.5, 0.5, 0]], "relaxed_in": "r²SCAN", "starting_structure": "a calculated one from the Alexandria database"}, "values": {"sites": {"Ti1": {"Vzz_1e21_V_per_m2": -1.82, "asymmetry": 0.0, "isotope": "49Ti", "quadrupole_coupling_size_MHz": 10.9, "highest_NQR_line_MHz": 2.33}, "Ti2": {"Vzz_1e21_V_per_m2": -0.81, "asymmetry": 0.24, "isotope": "49Ti", "quadrupole_coupling_size_MHz": 4.83, "highest_NQR_line_MHz": 1.03}, "Ti3": {"Vzz_1e21_V_per_m2": -0.83, "asymmetry": 0.0, "isotope": "49Ti", "quadrupole_coupling_size_MHz": 4.97, "highest_NQR_line_MHz": 1.07}, "Ti4": {"Vzz_1e21_V_per_m2": -1.07, "asymmetry": 0.52, "isotope": "49Ti", "quadrupole_coupling_size_MHz": 6.39, "highest_NQR_line_MHz": 1.33}, "Zn": {"Vzz_1e21_V_per_m2": 0.01}, "Al": {"Vzz_1e21_V_per_m2": -0.2, "asymmetry": 0.0, "Vzz_axis": "along c", "isotope": "27Al", "quadrupole_coupling_size_MHz": 0.692, "highest_NQR_line_MHz": 0.208}}}, "ground_state": {"method": "r²SCAN", "program": "dft", "energy_above_hull_meV_per_atom": 24, "magnetic_order": "antiferromagnetic"}, "notes_on_the_results": {"notes": ["By Löwdin's projections, Al's p orbital along the axis of Vzz holds 0.99 electrons, and the two across it 0.95 each on average. These counts move charge from anions to cations, so they compare only between sites with like neighbours, and to about 0.03 electron. In our tests an imbalance of under 0.2 electron followed the gradient poorly.", "At Ti1, Ti2, Ti3, Ti4 and Zn, a coarser mesh of k-points may change the gradient by up to a quarter, or by 0.04 × 10²¹ V/m² where it is small.", "At Zn the asymmetry comes out as 0.00, and 67Zn's coupling and highest NQR line as 0.039 and 0.012 MHz. Only Vzz is given as a value, and it shows only that the gradient is near zero, since in a metal so small a one may be mostly the k-mesh's noise.", "The remaining notes are on the crystal's structure and ground state.", "DFT often gives a metal weak moments that the real one lacks, so this one's may not be real."]}, "run_times": {"this_property": ["r²SCAN single point with electric field gradients, 2 runs (12 atoms, spin-polarised): 55 s (432 k-points) and 97 s (968 k-points) on 16 vCPUs (AMD EPYC).", "r²SCAN single point (12 atoms, 432 k-points, spin-polarised): 59 s on 16 vCPUs (AMD EPYC).", "Together these used 56 vCPU-minutes."]}}